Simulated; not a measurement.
{"formula": "Na6CdGe2", "space_group": "C2/m", "property": "electric field gradients and quadrupole couplings", "method": {"name": "r²SCAN", "program": "dft", "known_error": "In our tests on 74 crystals, 83 quadrupole couplings of various elements lay typically 10% from the measured ones, and within 25% four times in five, though small ones can be far off."}, "notes": ["The gradients are for atoms at rest. Vzz is the tensor's principal value of largest size. A coupling is the size of eQVzz/h, for the isotope's tabulated quadrupole moment Q (Stone, IAEA, INDC(NDS)-0833, 2021). A site's number counts its element's sites in the structure's order."], "caution": "Some of these results are doubtful; see the notes after them.", "structure": {"cell": {"a": 10.034, "b": 5.194, "c": 9.155, "beta": 100.07}, "sites": [["Na", "4i", 0.179, 0, 0.5811], ["Na", "4i", 0.2906, 0, 0.9197], ["Na", "4i", 0.476, 0, 0.2728], ["Cd", "2a", 0, 0, 0], ["Ge", "4i", 0.1601, 0, 0.2525]], "relaxed_in": "r²SCAN", "starting_structure": "a calculated one from the Open Quantum Materials Database"}, "values": {"sites": {"Na1": {"Vzz_1e21_V_per_m2": -0.7, "asymmetry": 0.93, "Vzz_axis": "towards a neighbouring Na", "isotope": "23Na", "quadrupole_coupling_size_MHz": 1.76, "highest_NQR_line_MHz": 0.996}, "Na2": {"Vzz_1e21_V_per_m2": 1.33, "asymmetry": 0.55, "Vzz_axis": "at 38° to its shortest bond (to Na)", "isotope": "23Na", "quadrupole_coupling_size_MHz": 3.34, "highest_NQR_line_MHz": 1.75}, "Na3": {"Vzz_1e21_V_per_m2": 1.61, "asymmetry": 0.06, "Vzz_axis": "at 90° to its shortest bond (to Ge)", "isotope": "23Na", "quadrupole_coupling_size_MHz": 4.06, "highest_NQR_line_MHz": 2.03}, "Cd": {"Vzz_1e21_V_per_m2": -24.2, "asymmetry": 0.09}, "Ge": {"Vzz_1e21_V_per_m2": -4.09, "asymmetry": 0.11, "isotope": "73Ge", "quadrupole_coupling_size_MHz": 19.4, "highest_NQR_line_MHz": 3.22}}}, "ground_state": {"method": "r²SCAN", "program": "dft", "energy_above_hull_meV_per_atom": 0, "magnetic_order": "none"}, "notes_on_the_results": {"notes": ["At Cd and Ge, a coarser mesh of k-points may change the gradient by up to a quarter, or by 0.04 × 10²¹ V/m² where it is small.", "Where the asymmetry is near 1, Vzz's sign and axis say little.", "The remaining notes are on the crystal's structure and ground state.", "The ground state's bands, in r²SCAN, touch or overlap only slightly, and that functional can close a real gap."]}, "run_times": {"this_property": ["r²SCAN single point with electric field gradients, 2 runs (9 atoms): 15 s (864 k-points) and 24 s (1,920 k-points) on 16 vCPUs (AMD EPYC)."]}}